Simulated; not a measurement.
{"formula": "C16H12Cl2O2S", "space_group": "P-1", "property": "relaxed structure and formation energy", "method": {"name": "r²SCAN+rVV10", "program": "dft", "known_error": "On molecular and organic crystals with hydrogen in our tests, none with a Hubbard U, it put 14 formation energies 0.1 eV per atom below their measured enthalpies, and made volumes 5% too small, on average. Its competing phases and elements may have used any of our builds. Put on one zero, their energies agreed within 0.13 meV per atom in nine of ten, but about one magnetic run in fifty ended in another state."}, "notes": ["The hull is built from a list of measured and predicted phases of these elements, in the same method. Most of those were relaxed by a learned potential and then loosely by DFT, which in a few left the potential's cell as it was.", "The formation energy leaves out zero-point energy, which matters with so much hydrogen.", "The cohesive energy is relative to free atoms, and not to free molecules.", "An organic compound can lie far above the hull and still keep, since its bonds change only over high barriers.", "The groups are judged by their atoms' distances, and leave out bonds to metals.", "A label such as C1 counts that element's sites, in the structure's order.", "The formation energy is relative to graphite, H₂ molecules, O₂ molecules, orthorhombic S₈ and Cl₂ molecules.", "Our list of phases has no other structure of this formula, so none was compared.", "In a crystal of molecules, the gap in r²SCAN+rVV10 was typically 35 to 45% narrower than by G₀W₀ in our tests."], "structure": {"cell": {"a": 7.31, "b": 9.727, "c": 11.025, "alpha": 71.9, "beta": 86.11, "gamma": 69.44}, "sites": [["C", "2i", 0.0103, 0.4606, 0.3263], ["C", "2i", 0.0133, 0.6574, 0.8455], ["C", "2i", 0.0249, 0.2132, 0.1133], ["C", "2i", 0.0389, 0.3271, 0.2785], ["C", "2i", 0.1134, 0.0631, 0.1909], ["C", "2i", 0.127, 0.1764, 0.355], ["C", "2i", 0.1641, 0.0456, 0.3164], ["C", "2i", 0.2493, 0.9177, 0.4284], ["C", "2i", 0.2611, 0.9775, 0.5243], ["C", "2i", 0.2881, 1.0026, 0.7374], ["C", "2i", 0.3346, 0.9107, 0.6557], ["C", "2i", 0.3601, 0.9412, 0.8629], ["C", "2i", 0.4517, 0.7549, 0.7045], ["C", "2i", 0.4584, 0.3127, 0.6219], ["C", "2i", 0.4794, 0.3085, 0.1692], ["C", "2i", 0.4755, 0.7862, 0.9082], ["H", "2i", 0.0357, 0.5622, 0.5753], ["H", "2i", 0.0855, 0.5434, 0.9108], ["H", "2i", 0.0966, 0.4343, 0.7341], ["H", "2i", 0.1459, 0.4846, 0.3253], ["H", "2i", 0.1366, 0.9652, 0.1574], ["H", "2i", 0.1898, 0.1212, 0.703], ["H", "2i", 0.3233, 1.012, 0.9261], ["H", "2i", 0.3588, 0.3081, 0.5551], ["H", "2i", 0.3893, 0.4292, 0.1319], ["H", "2i", 0.4113, 0.4274, 0.6331], ["H", "2i", 0.4687, 0.2248, 0.7135], ["H", "2i", 0.492, 0.6813, 0.6436], ["O", "2i", 0.1728, 0.717, 0.3448], ["O", "2i", 0.1887, 0.1356, 0.4797], ["S", "2i", 0.3013, 0.7222, 0.4417], ["Cl", "2i", 0.0472, 0.7559, 0.0434], ["Cl", "2i", 0.438, 0.2913, 0.9339]], "relaxed_in": "r²SCAN+rVV10", "before_relaxation": {"source": "a measured one from the Crystallography Open Database", "space_group": "P-1", "cell": {"a": 7.538, "b": 9.734, "c": 11.277, "alpha": 72.53, "beta": 88.85, "gamma": 70.06}, "sites": [["C", "2i", 0.0027, 0.4605, 0.3263], ["C", "2i", 0.0149, 0.6589, 0.844], ["C", "2i", 0.0243, 0.212, 0.1152], ["C", "2i", 0.036, 0.3262, 0.2782], ["C", "2i", 0.1126, 0.063, 0.1917], ["C", "2i", 0.1251, 0.1756, 0.3539], ["C", "2i", 0.1632, 0.0455, 0.3157], ["C", "2i", 0.25, 0.9174, 0.4265], ["C", "2i", 0.2609, 0.9764, 0.5212], ["C", "2i", 0.2819, 0.9995, 0.7326], ["C", "2i", 0.3345, 0.91, 0.6522], ["C", "2i", 0.3528, 0.9394, 0.8567], ["C", "2i", 0.4589, 0.758, 0.7008], ["C", "2i", 0.471, 0.3027, 0.6306], ["C", "2i", 0.4725, 0.304, 0.1749], ["C", "2i", 0.4747, 0.7877, 0.9015], ["H", "2i", 0.043, 0.5616, 0.5926], ["H", "2i", 0.0761, 0.5613, 0.8998], ["H", "2i", 0.0895, 0.4495, 0.7299], ["H", "2i", 0.1194, 0.4783, 0.332], ["H", "2i", 0.1372, 0.979, 0.1627], ["H", "2i", 0.1984, 0.1006, 0.7022], ["H", "2i", 0.3192, 0.9997, 0.9095], ["H", "2i", 0.3807, 0.2945, 0.5767], ["H", "2i", 0.3921, 0.406, 0.1432], ["H", "2i", 0.4236, 0.4021, 0.6424], ["H", "2i", 0.4908, 0.2243, 0.7099], ["H", "2i", 0.4961, 0.6975, 0.6484], ["O", "2i", 0.1737, 0.7133, 0.3491], ["O", "2i", 0.1867, 0.1349, 0.478], ["S", "2i", 0.3084, 0.7214, 0.439], ["Cl", "2i", 0.0474, 0.7572, 0.0399], ["Cl", "2i", 0.4374, 0.2882, 0.9425]]}}, "values": {"formation_energy_eV_per_atom": -0.114, "energy_above_hull_meV_per_atom": 238, "cohesive_energy_eV_per_atom": 5.05, "band_gap_eV": 2.82, "gap_is_direct": false, "least_direct_gap_eV": 2.86, "density_g_per_cm3": 1.62, "volume_Å3_per_atom": 10.56, "magnetic_order": "none", "covalent_groups_of_non_metals_per_formula_unit": {"C16H12Cl2O2S": 1}, "dimensions_of_bonding": 0, "is_polar": false, "nearest_neighbours_Å": {"C–H": 1.08, "C–O": 1.37, "C–C": 1.38, "O–S": 1.49, "C–Cl": 1.73}, "neighbours": {"C1": "3 H at 1.09 Å and 1 C at 1.49 Å", "C2, C5, C10, C12, C13 and C15": "1 H at 1.08 Å and 2 C at 1.38 to 1.40 Å (C–C–C 116 to 121°)", "C3 and C16": "2 C at 1.38 to 1.40 Å (122 to 123° apart) and 1 Cl at 1.73 to 1.74 Å", "C4, C7 and C11": "3 C at 1.38 to 1.49 Å", "C6 and C9": "1 O at 1.37 Å and 2 C at 1.38 to 1.44 Å", "C8": "2 C at 1.38 and 1.44 Å (107° apart) and 1 S at 1.76 Å", "C14": "3 H at 1.09 Å and 1 S at 1.80 Å", "H1, H2, H3, H4, H5, H6, H7, H8, H9, H10, H11 and H12": "1 C at 1.08 to 1.09 Å", "O1": "1 S at 1.49 Å", "O2": "2 C at 1.37 Å (107° apart)", "S": "1 O at 1.49 Å and 2 C at 1.76 and 1.80 Å", "Cl1 and Cl2": "1 C at 1.73 to 1.74 Å"}, "lowest_mixture_of_other_formulas": [{"formula": "C", "share_of_atoms": 0.439}, {"formula": "(H3O)Cl", "space_group": "R3m", "share_of_atoms": 0.303, "formation_energy_eV_per_atom": -0.969, "structure_is_from": "the Materials Project"}, {"formula": "CH4", "space_group": "I-43m", "share_of_atoms": 0.227, "formation_energy_eV_per_atom": -0.258, "structure_is_from": "the Materials Project"}, {"formula": "S", "share_of_atoms": 0.03}], "energy_above_that_mixture_meV_per_atom": 238}, "measured": ["Measured at 173 K: a = 7.538 Å, b = 9.734 Å, c = 11.277 Å, α = 72.53°, β = 88.85° and γ = 70.06° (Choi et al., Acta Crystallographica E, 2010; COD 2225284). The relaxed volume is 5.7% smaller. In the measured cell, the relaxed fractional coordinates put every atom but H within 0.13 Å of its measured place, and every H within 0.27 Å. A measured place of H is often rough, above all where it was found with X-rays, which hardly see H and put it too near the atom that it is bonded to."], "notes_on_the_results": {"notes": ["DFT reaches this structure both by itself and after a learned potential has taken the relaxation's first steps. No distortion of lower symmetry was looked for, except any that an order of spins or orbitals brings, so the crystal may be unstable against one.", "Its volume ends 6% smaller than in the measured structure from which it began. The calculation leaves out thermal and zero-point expansion.", "The strongest bonds, judged by their lengths, form separate C₁₆H₁₂O₂SCl₂ groups, and the shortest contact between those is H–H at 2.35 Å. Between atoms other than H it is C–O at 3.18 Å.", "No moments survive from a start with parallel spins.", "The band gap is indirect, from a point near k = (0.37, 0.41, 0.42) to a point near k = (0.2, −0.25, 0.08). The least direct gap lies at a point near k = (0.33, 0.17, 0.17). Here k is in the reciprocal axes of the conventional cell."]}, "run_times": {"relaxation_and_ground_state": ["The learned potential PET-MAD, first guess at the structure, which DFT may not use (66 atoms): 62 s on 4 vCPUs (AMD EPYC).", "r²SCAN+rVV10 single point, 2 runs (66 atoms, spin-polarised): 10 s (12 k-points) and 20 s (18 k-points) on 16 vCPUs.", "r²SCAN+rVV10 relaxation, 5 runs (66 atoms): from 21 s (60 k-points, 2 steps) to 79 s (12 k-points, 10 steps) on 16 vCPUs, summing to 4.0 min.", "r²SCAN+rVV10 single point with band energies, 2 runs (66 atoms, 18 k-points): 18 s (bands at 46 k-points) and 20 s (bands at 66 k-points) on 16 vCPUs (AMD EPYC).", "Together these used 87 vCPU-minutes."]}}